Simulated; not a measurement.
{"step": "CH3CH2I* → CH3CHI* + H*", "covered_by": "CH2CHCHCH2*, 2 in the cell, or 1.8 a nm²", "face": "Mo(110)", "about": "Part of a network of reactions for the thermal atomic layer deposition of Mo on itself. The slab was cut from the crystal at rev-vdW-DF2's lattice (a = 3.149 Å), and is 6.7 Å thick, with its lowest 50% of atoms held. In rev-vdW-DF2's tests of this slab with Cl, CO and an adatom, a finer k-mesh than the energies' moved an energy of adsorption by up to 0.03 eV (1.5%), a wider cell (where the site was the same) by 0.02 eV (0.8%), and more held layers by 0.02 eV (0.9%), where the percentages are of those energies' mean size. ", "method": "Plane-wave PAW DFT in our DFT code. rev-vdW-DF2 made the structures and vibrations, from starts that learned potentials proposed, and r²SCAN+rVV10, optB88-vdW and RPBE are single points on those structures. optB88-vdW is close kin to rev-vdW-DF2, so their agreement shows little. RPBE has no dispersion, so it binds large fragments too weakly, to the slab and to each other. A star marks what is adsorbed. Energies are electronic, with no zero-point energy unless they say so. PET-MAD ran with D3 dispersion. The slab is Mo64, with its lowest 32 atoms held, in a cell of 1.12 nm² by 25 Å, with a dipole correction. Its k-mesh is 2×2 shifted for structures and 3×3 for energies, which are extrapolated from a Gaussian smearing of 0.2 eV. Each energy had a search for lower electronic states. rev-vdW-DF2's also tested for a magnet, and the other methods have spin only where it found one. In a bond or a structure the slab's atoms are marked (s) and the layer's (l), and z is from the slab's highest atom under the layer alone. Atoms count as bonded within 1.22 times the sum of their covalent radii plus 0.1 Å, and hollows of different stacking aren't told apart. Wavenumbers are with the slab held still, so by the reduced mass the stretch of a bond to one of its atoms is too low, by up to about half where that atom is much the lighter. The layer is held still too, so the stretch of a heavy atom's bond to one of its light atoms can be several times too low. The layer's copies are spectators, and whatever the equation names is added to them. Every structure has that same count, which stay whole on the slab but are arranged anew, and its energy is taken against the layer alone, as its own search arranged it, which needn't be the lowest way. What is added can squeeze the spectators into the rest of a small cell, which can cost more than on a wide face at this coverage. Only a metal atom that is added, bare or in a complex, may bond to spectators, and not if one of its ligands is their like. Any other bond to one counts as another species, and so as another step. Whether such a layer would form, or last at a process's temperature, isn't tested here. Each reactant and product is at its lowest found, in a cell of its own with the whole layer.", "the_layer_alone_in_rev-vdW-DF2": {"copies_by_their_bonds": {"C to 2 Mo (×4); H to 1 Mo": 1, "C to 1 Mo; C to 2 Mo (×2); C to 3 Mo; H to 1 Mo (×2)": 1}}, "search": "The learned potential PET-MAD began 36 scans and 80 guesses with the bonds half made, and refined the lowest. DFT tried 1 of its lowest paths, and a lower one may exist. Moves between sites, of the spectators too, are taken to be faster than the step.", "known_errors": ["Against 15 barriers of small molecules on Ru, Rh, Ir and NiAl, derived from measurements (three are those of functionals that match molecular beams, one of them RPBE), the mean absolute error was 0.41 eV (46% of the mean size) in rev-vdW-DF2, 0.50 (55%) in r²SCAN+rVV10, 0.35 (39%) in optB88-vdW and 0.16 (18%) in RPBE. On average rev-vdW-DF2 put the 7 from the gas 0.56 eV (77%) too low, the 5 splittings on the surface 0.29 eV (31%) too low and the 3 recombinations 0.28 eV (22%) too high. In rev-vdW-DF2, 29 differences between them of over 0.2 eV (0.87 on average) were 58% off, and 86% had the right sign. So rev-vdW-DF2 missed our pass mark (0.2 eV and 25%, with differences under 50% off and 85% right in sign). RPBE met it. Trends between faces are barely tested. No measured case had a halogen, a precursor or a large ligand, or was on Mo or a silicide.", "That check is of clean faces. Among spectators only two values were checked, water's binding among O on Ru and CO's barrier to burning among O on Rh (with 0.44 of a layer, against the measured 0.5), and the mean absolute error was 0.18 eV (20% of the mean size) in rev-vdW-DF2, 0.33 (37%) in r²SCAN+rVV10, 0.18 (21%) in optB88-vdW and 0.27 (30%) in RPBE. These are too few for a pass.", "A lower arrangement may exist. A fragment that is no step's reactant has seldom had such a start.", "Of 161 random states and tops on covered faces, a search twice as long from another seed found one lower by over 0.1 eV for 29 (18%), by 1.12 eV at most, and only a higher one for 25. It found one for 1 of the 2 that had none.", "In 14 random cases with no spin in the narrower cells, VASP's r²SCAN+rVV10 gave the saddles' heights over their two ends within 0.008 eV of this program's on average (1.0% of their mean size), and 0.04 eV at worst."], "outcome": "On the lowest proposed path DFT couldn't converge this step's saddle, so the barrier is only an estimate, which may be too high or too low. The top is no stationary point: DFT relaxed it with its reacting coordinates held where PET-MAD's path was highest, and with springs on any other bond within the adsorbate that was about to part. ", "in_rev-vdW-DF2": {"apart": {"CH3CH2I*": "I to 3 Mo", "H*": "H to 3 Mo"}, "at_the_top": {"bonds_to_the_slab_Å": {"C5–Mo(s)": [2.12], "H7–Mo(s)": [1.8], "I8–Mo(s)": [2.79, 2.84, 3.38]}, "own_bonds_Å": {"C1–H2": 1.1, "C1–H3": 1.1, "C1–H4": 1.1, "C1–C5": 1.53, "C5–H6": 1.1, "C5–I8": 2.54}, "bader_charge_e": -0.82, "bader_charges_e": {"C1": 0.01, "H2": -0.0, "H3": -0.01, "H4": 0.01, "C5": -0.33, "H6": 0.01, "H7": -0.19, "I8": -0.31}, "work_function_eV": {"the_layer_alone": 3.86, "with_it": 3.65}, "wavenumbers_cm-1": "798i 21i 50 69 109 124 177 212 354 411 633 880 953 989 1043 1181 1330 1406 1418 1661 2895 2946 2956 2981", "to_the_nearest_spectators_Å": ["H7–H(l) 1.98", "H4–H(l) 2.62"], "structure_Å": "C1 0.00 0.00 3.14; H2 -0.33 -0.37 4.13; H3 -0.71 0.77 2.80; H4 0.97 0.50 3.28; C5 0.13 -1.12 2.12; H6 0.48 -2.05 2.59; H7 1.49 -0.81 1.47; I8 -2.13 -2.25 2.31; Mo(s) 0.42 -0.88 0.03; Mo(s) -4.04 -3.52 -0.17; Mo(s) -2.35 -0.90 -0.12; Mo(s) -1.31 -3.51 -0.10; H(l) 3.28 -1.37 2.11; H(l) 2.65 2.06 2.00"}}, "notes": ["CH3CHI* has no energy on this layer, as no state was found in which both stay whole, with no bond between them that would count as another species.", "The clean face's top is no saddle.", "Past the top further bonds part, to give CH3CH* + H* + I*, so the path doesn't end at the equation's products."], "doubts": ["The barrier to getting through the layer from the gas has no estimate here, and may be what limits this step."], "run_times": ["a search for a fragment's layers with the learned potential PET-MAD (114 atoms): 840 s on 16 vCPUs (AMD EPYC).", "anneals by molecular dynamics, and relaxations with a learned potential, and not DFT (84 atoms): 120 s on one shared H100.", "relaxations with a learned potential, and not DFT (84 atoms): 2 s on one shared H100.", "rev-vdW-DF2 relaxation of a slab in our DFT code, 5 runs (84 atoms): 75 to 184 s each on 16 vCPUs (AMD EPYC, Intel Xeon).", "rev-vdW-DF2 single point on a slab in our DFT code, with a search for lower electronic states, 3 runs (84 to 92 atoms): 36 to 598 s each on 16 vCPUs (AMD EPYC, Intel Xeon).", "a search for a fragment's poses with the learned potential PET-MAD (72 atoms): 280 s on 16 vCPUs (AMD EPYC).", "a search for a step's saddles with the learned potential PET-MAD, 2 runs (72 to 92 atoms): 2,704 to 3,658 s each on 16 vCPUs (AMD EPYC, Intel Xeon).", "a search for a fragment's poses among spectators with the learned potential PET-MAD (92 atoms): 319 s on 16 vCPUs (Intel Xeon).", "rev-vdW-DF2 search for a saddle and its ends in our DFT code, with the learned potential PET-MAD choosing the steps (92 atoms): 3,254 s on 16 vCPUs (AMD EPYC).", "r²SCAN+rVV10 single point on a slab in our DFT code, with a search for lower electronic states, 2 runs (84 to 92 atoms): 164 to 217 s each on 16 vCPUs (AMD EPYC).", "optB88-vdW single point on a slab in our DFT code, with a search for lower electronic states, 2 runs (84 to 92 atoms): 61 to 94 s each on 16 vCPUs (AMD EPYC).", "RPBE single point on a slab in our DFT code, with a search for lower electronic states, 2 runs (84 to 92 atoms): 46 to 68 s each on 16 vCPUs (AMD EPYC, Intel Xeon).", "rev-vdW-DF2 force constants of an adsorbate by finite differences in our DFT code, 2 runs (92 atoms): 426 to 657 s each on 16 vCPUs (AMD EPYC, Intel Xeon)."]}